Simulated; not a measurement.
{"formula": "RbSrInBr6", "space_group": "P-31c", "property": "band gap", "method": {"name": "HSE06, without phonons or spin–orbit coupling, but for the values that name the coupling", "program": "dft"}, "values": {"band_gap_eV": 4.1, "gap_type": "indirect, but nearly direct", "valence_top_at": "M", "conduction_bottom_at": "Γ", "least_direct_gap_eV": 4.13, "least_direct_gap_at": "Γ", "band_gap_with_spin_orbit_eV": 4.03}, "structure": {"cell": {"a": 7.531, "c": 13.799}, "sites": [["Rb", "2b", 0, 0, 0], ["Sr", "2c", "1/3", "2/3", 0.25], ["In", "2d", "2/3", "1/3", 0.25], ["Br", "12i", 0.0348, 0.3888, 0.6345]], "relaxed_in": "r²SCAN+rVV10", "starting_structure": "a calculated one from the Alexandria database"}, "ground_state": {"method": "r²SCAN+rVV10", "program": "dft", "energy_above_hull_meV_per_atom": 51, "band_gap_eV": 3.4, "magnetic_order": "none"}, "notes_on_the_results": {"notes": ["The gap with spin–orbit coupling is HSE06's, less the 0.07 eV that the coupling takes from the gap in r²SCAN on this structure."], "on_the_method": {"known_error": "In our tests on ten ionic halides to which it gave 4 to 6 eV, HSE06 was 1.1 to 2.6 eV narrower than the measured band gap."}}, "run_times": {"this_property": ["HSE06 single point with band energies (18 atoms, 12 k-points, bands at 2 k-points): 33 s on 16 vCPUs (Intel Xeon).", "r²SCAN single point, 2 runs (18 atoms): 7 s (18 k-points) and 11 s (75 k-points) on 4 vCPUs (AMD EPYC).", "r²SCAN single point with band energies, 2 runs (18 atoms, 18 k-points): 9 s (bands at 21 k-points) and 10 s (bands at 30 k-points) on 16 vCPUs (Intel Xeon).", "r²SCAN+SOC single point with band energies (18 atoms, 18 k-points, with a search for the band edges over many further k-points): 16 s on 16 vCPUs (Intel Xeon).", "Together these used 19 vCPU-minutes.", "Of these, the runs added for a study of the band edges with spin–orbit coupling (methods run: r²SCAN, r²SCAN+SOC) used 11 vCPU-minutes.", "A calculation may also rest on runs that weren't added for it."]}}